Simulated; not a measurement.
{"formula": "Sr4HgTl3", "space_group": "I4/mmm", "property": "optical response and colour of a metal", "method": {"name": "r²SCAN", "program": "dft", "known_error": "In our tests on 21 metals, its reflectance near 633 nm missed the measured one by 4 percentage points in the median, but by 19 to 28 in copper, TiN and AuAl₂, and in an earlier test by 38 in VN."}, "notes": ["The spectrum is that of independent particles, without local fields or spin–orbit coupling. The free electrons' damping isn't calculated, but taken as 0.1 eV. The transitions between bands are smeared by 0.1 eV, and their lifetimes, which would smooth peaks and dips, are left out.", "A reflectance is a flat surface's at normal incidence, and the colour is that of its mirror reflection in daylight. They and ε are means over polarisations. The film is free-standing and has that mean ε, and the sunlight is AM1.5G. The sphere is far smaller than the wavelength, and a value for a range is a mean over photon energy. The dip is the lowest clear local minimum from 390 to 750 nm, and its place is only rough.", "The lowest plasmon is taken as the first energy at which ε₁ rises through zero with an ε₂ under 2, or under 5 if that zero is sharp. The strongest peak of energy loss can lie far higher."], "structure": {"cell": {"a": 5.745, "c": 16.037}, "sites": [["Sr", "8g", 0, 0.5, 0.1224], ["Hg", "2a", 0, 0, 0], ["Tl", "2b", 0, 0, 0.5], ["Tl", "4e", 0, 0, 0.2513]], "relaxed_in": "r²SCAN", "starting_structure": "a calculated one from the Alexandria database"}, "values": {"unscreened_plasma_energy_of_free_electrons_eV": 4.54, "least_unscreened_plasma_energy_over_polarisations_eV": 4.34, "polarisation_of_plasmon_and_onset": "along c", "lowest_plasmon_eV": 6.91, "interband_onset_eV": null, "reflectance_percent": {"450 nm": 61, "550 nm": 54, "633 nm": 73, "650 nm": 74}, "permittivity_at_633_nm": {"ε1": -10, "ε2": 6.9}, "dip_in_reflectance": {"wavelength_nm": 540, "reflectance_percent": 54}, "interband_ε2": {"0.5 eV": 57, "0.75 eV": 34, "1 eV": 27, "1.25 eV": 21, "1.5 eV": 14, "2 eV": 6.2, "3 eV": 4.4, "5 eV": 4.5}, "plasmonic_quality_−ε1/ε2_at_633_nm": 1.4, "colour_CIELAB": {"L*": 81, "a*": 11, "b*": -1, "C*": 11}, "sunlight_absorbed_by_an_opaque_piece_percent": 30, "daylight_through_a_10_nm_film_percent": 46, "width_of_hyperbolic_range_eV": 0.0, "absorption_of_a_small_sphere_in_water_um2_per_um3": {"400 to 700 nm": 36, "700 to 1350 nm": 4.8}, "mean_interband_ε2_from_800_to_2500_nm": 28}, "ground_state": {"method": "r²SCAN", "program": "dft", "energy_above_hull_meV_per_atom": 0, "magnetic_order": "none"}, "notes_on_the_results": {"notes": ["The free electrons' plasma energy is 4.54 eV (4.3 across c and 4.9 along c). The plasmon is given for light polarised along c, where the crystal conducts best. That polarisation's ε₁ first rises through zero at 4.39 eV, but with an ε₂ of 2.8 that is too damped to count as a plasmon. With such a loss a zero counts only if its width is under a fifth of its energy, and this one's width is 1.63 eV. The lowest zero that is sharp, or has little loss, is the plasmon at 6.91 eV. By axis, the lowest plasmons are: 6.92 eV (a zero at 4.40 eV is too damped) across c and 6.91 eV (a zero at 4.39 eV is too damped) along c.", "Up to 8 eV, the mean ε₂ of the transitions between bands has local peaks of 8.3 at 2.4 eV and 4.9 at 5.2 eV. For light polarised along c, the ε₂ of the transitions between bands is already over 1 at 0.3 eV, the lowest energy that is looked at, so no onset is given. A clear window, in which it stays under 1 just above the plasmon, is looked for only where the plasmon lies under 5 eV.", "Between 0.5 and 5 eV, a small sphere of it in water absorbs with its most prominent peak at 3.76 eV, where its cross-section for each volume is 99 μm² per μm³ and ε is −1.9 + 3.2i. The sphere's plasmon needs ε₁ near −3.5 and a small ε₂.", "From 7.24 eV to 7.47 eV, ε₁ is negative for one polarisation and positive for another, and that is the widest of several such stretches. But to count as hyperbolic it has to be larger in size than ε₂ in both, and no such range is 0.05 eV wide. Within that stretch it comes nearest at 7.39 eV, where ε is −0.13 + 2.1i across c and 0.13 + 2.1i along c."]}, "run_times": {"this_property": ["r²SCAN single point with independent-particle optics (8 atoms, 243 k-points, 142 bands, k·p interpolation between the k-points): 2.1 min on 4 vCPUs (Intel Xeon)."]}}